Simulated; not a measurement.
{"formula": "K2O2", "space_group": "Cmce", "property": "the formation energy and the cohesive energy", "method": {"name": "the RPA on formation and cohesion, starting from the crystal as relaxed in r²SCAN", "program": "VASP 6.6.1", "as_run": ["VASP calculated the energy by the RPA, with exact exchange, on r²SCAN's orbitals, for the structure that r²SCAN relaxed, and moved no atom."], "by_quantity": ["formation energy: RPA"], "in_general": "Exact exchange plus correlation in the random-phase approximation (RPA), on r²SCAN's orbitals, for the relaxed crystal, its elements and most free atoms, without vibrations. It takes metals and magnets. In our tests it missed 41 measured formation enthalpies by 0.05 eV per atom on average, and r²SCAN by 0.07. Twelve light insulators' cohesive energies were 0.1 to 0.4 eV per atom below the measurements in Goldzak et al. (2022). VASP gives the exchange and correlation energies. In a second check, our DFT code repeats them for the crystal and most elements, but no free atom. Our own scripts combine and extrapolate runs with several cutoffs, k-meshes, boxes and frozen cores.", "caveats": ["In our tests the RPA bound most nonmagnetic oxides and fluorides too weakly, usually by under 0.1 eV per atom, and at worst by about 0.2.", "The error is judged from the changes with the k-mesh and from tests against a second program. It leaves out the RPA's own error.", "The RPA's orbitals, r²SCAN's and not PBEsol's, were chosen here partly because they matched measured energies and volumes slightly better, in tests that may have included this crystal."]}, "notes": ["VASP calculated the energy by the RPA, with exact exchange, on r²SCAN's orbitals, for the structure that r²SCAN relaxed, and moved no atom.", "The error is judged from the changes with the k-mesh and from tests against a second program. It leaves out the RPA's own error. Between two forms of one formula the elements cancel, which usually leaves an error of 0.01 to 0.025 eV per atom. The calculations went as far as 36 k-points for K₂O₂, with reduced cutoffs on the finest mesh."], "structure": {"cell": {"a": 6.694, "b": 6.961, "c": 6.45}, "sites": [["K", "8e", 0.25, 0.159, 0.25], ["O", "8f", 0, 0.0874, 0.5687]], "relaxed_in": "r²SCAN", "starting_structure": "a measured one from the Crystallography Open Database"}, "values": {"formation_energy_by_the_RPA_in_eV_per_atom": -1.24, "cohesive_energy_by_the_RPA_in_eV_per_atom": null}, "notes_on_the_results": {"notes": ["Formation energy by the RPA: −1.24 ± 0.03 eV per atom, from bcc K (space group Im-3m) and O₂ molecules, whose energies were found beforehand. Solid K is as r²SCAN+rVV10 relaxed it.", "r²SCAN itself gives a formation energy of −1.180 eV per atom. In our tests the RPA bound most nonmagnetic oxides and fluorides too weakly, usually by under 0.1 eV per atom, and at worst by about 0.2.", "There is no cohesive energy by the RPA, since this set-up has no energy for a free atom of K. r²SCAN itself gives a cohesive energy of 3.03 eV per atom."], "on_the_method": {"uncertainty_of_the_calculation": {"formation energy": "0.03 eV per atom"}}}, "run_times": {"this_calculation": ["Choice of k-meshes: 1 s on 4 vCPUs (AMD EPYC).", "VASP, r²SCAN ground state, 4 runs (8 atoms): from 19 s (2×2×2 k-mesh) to 1.8 min (432 k-points) on 16 vCPUs, summing to 2.9 min.", "VASP, RPA@r²SCAN total energy with its ground state (8 atoms, 2×2×2 k-mesh, 540 eV cutoff, all bands, 360 eV response cutoff): 34 min on 32 vCPUs (AMD EPYC).", "VASP, RPA@r²SCAN total energy at reduced cutoffs with its ground state, 2 runs (8 atoms, 400 eV cutoff, bands to 220 eV, 150 eV response cutoff): 3.2 min (2×2×2 k-mesh) and 6.6 min (18 k-points) on 16 vCPUs (Intel Xeon).", "VASP, RPA@r²SCAN total energy at reduced cutoffs with its ground state (8 atoms, 36 k-points, 400 eV cutoff, bands to 220 eV, 150 eV response cutoff): 13 min on 32 vCPUs (AMD EPYC).", "Together these used 28 vCPU-hours."]}}